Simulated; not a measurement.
{"material": "amorphous Ta₈₁Bi₁₉ oxide", "family": "optical oxide films and glasses", "design": {"base": "Ta", "second": "Bi", "second_percent": 19, "third": null, "third_percent": 0, "fourth": null, "fourth_percent": 0}, "nominal_atomic_percent": {"Bi": 5.74, "O": 69.79, "Ta": 24.47}, "method": "One cell of this glass, which learned potentials quenched from the melt and DFT then relaxed. One cell's values scatter about the glass's. Springs kept the hot anions from pairing. So fast a quench leaves more disorder than a real glass has, and the composition may really crystallise or unmix. VASP then calculated the cells in r²SCAN+rVV10 at one k-point, without spin. A cell counts as relaxed if no force is over 0.15 eV/Å. A learned potential proposes how the ions follow a strain or a field, and directions in which it slides are pinned. That can leave one cell's modulus a fifth too high. The moduli are Voigt's averages, an upper bound. Neighbours are counted within 1.32 times the cation's usual distance to its three nearest anions, and their means are over the cations. The mean bond length averages each kind of bond's median. The formation energy is from the elements' crystals and molecules, whose runs had their own cutoff and k-meshes, with no correction. The electrons' responses are plain r²SCAN's. ε∞ and the Born charges are from our DFT code, by perturbation theory on a 3×3×3 mesh, and the ions' part of κ from its r²SCAN+rVV10 forces at one k-point. For the charges and the ions' part, our DFT code first relaxed each cell's atoms and volume again, in r²SCAN+rVV10. ε∞, the other values and any relaxed structure shown are of the cells as VASP had relaxed them. The spectrum is VASP's, of independent electrons on a 2×2×2 mesh, with the empty bands raised by HSE06's shift. Tauc's line is fitted where α is 30,000 to 200,000 per cm, and no gap is given where it ends well below the cells' lowest transitions. The index is at 633 nm, from our DFT code's ε∞, with that spectrum's dispersion.", "check_against_measurements": {"summary": "Against measurements on dense films and bulk glasses of oxides and oxynitrides, this method's mean error, and its root-mean-square error in a change, were: density 1% low and 5% (45 cases); Young's modulus 18% low and 21% (29 cases); index 1% high and 3% (34 cases); dielectric constant κ 3% low and 37% (76 cases); Tauc gap 13% low and 23% (31 cases, and 1 with no value). Over amorphous materials of all sorts, they were 1% high and 2% for 50 bond lengths, and 1% high and 13% for 53 coordination numbers. No formation energy or thermal conductivity was compared. Those cases had ε∞, the Born charges and the forces from VASP, so the index and κ with our DFT code's haven't been compared with measurements.", "properties": {"density": {"bar": "met", "least_change_taken_as_resolved": "12%"}, "Young's modulus": {"bar": "missed, with an error in a change of 21% (23% among films), against a bar of 11% and 64% for predicting no change", "least_change_taken_as_resolved": "26%"}, "refractive index": {"bar": "missed, with an error in a change of 4.1% among films, against a bar of 3.5% and 19% for predicting no change", "least_change_taken_as_resolved": "7%"}, "dielectric constant κ": {"bar": "missed, with an error in a change of 37% (45% among films), against a bar of 15% and 90% for predicting no change", "least_change_taken_as_resolved": "57%"}, "Tauc gap": {"bar": "missed, with an error in a change of 23%, against a bar of 9% and 39% for predicting no change", "least_change_taken_as_resolved": "26%"}, "mean bond length": {"bar": "missed, with an error in a change of 2.7% among films, against a bar of 2% and 22% for predicting no change", "least_change_taken_as_resolved": "4%"}, "mean coordination number": {"bar": "missed, with an error in a change of 13% (15% among films), against a bar of 10% and 69% for predicting no change", "least_change_taken_as_resolved": "17%"}}}, "atoms_in_the_cell": {"Bi": 6, "O": 69, "Ta": 24}, "density_g_per_cm3": 7.638, "youngs_modulus_gpa": 73.167, "mean_coordination": 5.533, "mean_bond_length_angstrom": 2.018, "formation_energy_ev_per_atom": -2.772, "static_dielectric_constant": 23.56, "refractive_index": 2.153, "tauc_gap_ev": 4.349, "bulk_modulus_gpa": 63.78, "shear_modulus_gpa": 27.952, "electronic_dielectric_constant": 4.428, "hse06_gap_between_levels_at_gamma_ev": 4.395, "failures": [], "structure_from_the_learned_potential": {"cubic_cell_side_angstrom": 11.371, "positions_angstrom": {"Bi": [[8.135, 0.275, 9.177], [7.937, 6.182, 2.753], [2.103, 5.089, 7.552], [5.164, 0.949, 2.592], [5.605, 10.014, 7.585], [3.332, 4.561, 2.25]], "O": [[10.536, 3.907, 0.509], [7.679, 4.428, 4.875], [4.883, 9.55, 0.781], [1.833, 8.878, 1.448], [8.067, 6.801, 6.152], [1.16, 9.768, 4.67], [11.127, 6.903, 10.58], [6.947, 5.603, 8.612], [10.146, 8.861, 6.113], [2.947, 10.222, 9.848], [1.715, 6.903, 8.68], [5.588, 1.946, 4.544], [1.463, 3.449, 1.423], [5.458, 6.217, 6.602], [0.242, 4.332, 6.474], [8.358, 2.051, 6.537], [5.98, 3.537, 6.521], [3.255, 0.87, 5.57], [6.974, 8.11, 2.087], [8.511, 8.186, 10.941], [8.844, 4.419, 7.354], [1.318, 6.001, 1.237], [8.762, 8.56, 3.905], [1.435, 4.76, 3.602], [0.986, 1.768, 3.873], [8.386, 3.136, 10.622], [5.893, 7.491, 10.683], [2.271, 9.786, 7.085], [9.597, 7.288, 8.387], [3.292, 9.905, 3.571], [3.698, 3.051, 8.062], [10.623, 9.803, 2.398], [9.902, 1.633, 8.605], [2.746, 7.885, 10.732], [6.475, 10.7, 3.554], [2.794, 6.432, 6.065], [6.758, 10.31, 10.341], [8.479, 1.925, 3.768], [4.232, 8.265, 8.344], [10.425, 1.056, 1.961], [0.494, 1.663, 11.053], [6.506, 2.182, 1.393], [2.238, 4.728, 10.28], [4.571, 9.665, 5.793], [10.64, 9.83, 11.101], [3.178, 7.142, 3.51], [9.076, 9.775, 8.616], [7.347, 9.558, 6.009], [5.709, 7.672, 4.356], [5.288, 0.952, 7.277], [8.049, 10.326, 1.242], [7.339, 5.034, 1.096], [10.8, 2.246, 5.705], [0.262, 7.723, 3.72], [4.621, 4.879, 4.126], [10.619, 3.591, 3.443], [10.952, 3.709, 9.035], [2.636, 0.027, 1.038], [3.548, 2.386, 2.155], [4.312, 5.518, 9.043], [9.319, 0.77, 10.891], [4.825, 4.319, 0.269], [3.232, 2.224, 10.653], [2.712, 3.349, 5.661], [5.891, 3.063, 9.788], [0.437, 9.081, 9.03], [10.19, 11.162, 4.539], [9.96, 6.054, 2.177], [6.864, 8.208, 8.142]], "Ta": [[1.023, 3.405, 4.875], [1.554, 6.393, 10.767], [2.108, 1.847, 0.665], [5.595, 6.963, 8.94], [10.392, 1.484, 3.793], [11.268, 4.73, 2.037], [9.793, 10.832, 1.041], [4.356, 6.449, 5.006], [10.134, 8.399, 9.885], [2.921, 10.457, 5.379], [4.428, 2.304, 6.455], [6.896, 8.943, 0.265], [6.756, 3.533, 0.164], [3.141, 9.713, 0.289], [8.667, 8.347, 7.152], [10.098, 3.075, 7.325], [7.356, 2.604, 5.096], [6.945, 9.082, 4.149], [1.943, 8.488, 3.243], [10.264, 2.615, 10.445], [2.236, 8.807, 8.679], [10.55, 9.247, 4.261], [4.161, 3.776, 9.882], [7.175, 5.23, 6.768]]}}, "structure_relaxed_by_dft": {"cubic_cell_side_angstrom": 11.336, "positions_angstrom": {"Bi": [[8.087, 0.322, 9.156], [7.878, 6.178, 2.862], [2.142, 5.07, 7.527], [5.077, 0.893, 2.593], [5.541, 9.977, 7.578], [3.346, 4.615, 2.217]], "O": [[10.517, 3.945, 0.517], [7.683, 4.445, 4.8], [4.845, 9.575, 0.765], [1.765, 8.866, 1.43], [8.002, 6.805, 6.103], [1.157, 9.709, 4.647], [11.046, 6.842, 10.552], [6.916, 5.561, 8.601], [10.117, 8.809, 6.112], [2.874, 10.224, 9.812], [1.69, 6.855, 8.675], [5.583, 2.003, 4.468], [1.453, 3.494, 1.422], [5.415, 6.179, 6.598], [0.274, 4.327, 6.435], [8.389, 2.09, 6.46], [6.023, 3.531, 6.475], [3.308, 0.858, 5.524], [6.89, 8.17, 2.103], [8.441, 8.139, 10.922], [8.86, 4.452, 7.297], [1.297, 6.045, 1.258], [8.689, 8.556, 3.93], [1.475, 4.779, 3.597], [1.062, 1.74, 3.853], [8.358, 3.143, 10.604], [5.828, 7.458, 10.663], [2.27, 9.79, 7.063], [9.492, 7.239, 8.37], [3.275, 9.87, 3.516], [3.756, 2.962, 8.029], [10.526, 9.724, 2.397], [9.886, 1.662, 8.574], [2.712, 7.881, 10.707], [6.478, 10.758, 3.584], [2.745, 6.465, 6.033], [6.712, 10.287, 10.276], [8.511, 1.925, 3.689], [4.155, 8.201, 8.322], [10.51, 0.997, 1.962], [0.499, 1.705, 11.005], [6.469, 2.044, 1.375], [2.26, 4.703, 10.297], [4.547, 9.561, 5.73], [10.616, 9.765, 11.077], [3.205, 7.103, 3.443], [9.017, 9.741, 8.602], [7.29, 9.575, 6.037], [5.718, 7.623, 4.348], [5.41, 0.926, 7.131], [7.993, 10.336, 1.206], [7.326, 4.881, 1.281], [10.852, 2.201, 5.694], [0.264, 7.659, 3.734], [4.61, 4.867, 4.119], [10.645, 3.57, 3.458], [10.934, 3.754, 8.998], [2.586, 0.04, 1.083], [3.543, 2.435, 2.131], [4.28, 5.446, 8.989], [9.323, 0.792, 10.862], [4.863, 4.307, 0.252], [3.22, 2.185, 10.638], [2.76, 3.339, 5.647], [5.885, 2.948, 9.8], [0.383, 9.02, 8.969], [10.191, 11.113, 4.547], [9.898, 6.042, 2.245], [6.795, 8.169, 8.114]], "Ta": [[1.059, 3.395, 4.846], [1.529, 6.368, 10.72], [2.079, 1.868, 0.707], [5.538, 6.918, 8.909], [10.42, 1.464, 3.784], [11.246, 4.764, 2.057], [9.756, 10.799, 1.017], [4.333, 6.444, 4.997], [10.053, 8.338, 9.864], [2.911, 10.415, 5.342], [4.477, 2.294, 6.382], [6.828, 8.927, 0.272], [6.726, 3.463, 0.228], [3.087, 9.709, 0.287], [8.611, 8.344, 7.131], [10.099, 3.087, 7.279], [7.377, 2.612, 5.005], [6.886, 9.101, 4.149], [1.933, 8.433, 3.213], [10.238, 2.663, 10.412], [2.193, 8.79, 8.653], [10.514, 9.197, 4.256], [4.162, 3.693, 9.844], [7.162, 5.218, 6.759]]}}, "run_times": ["r²SCAN response to a field in our DFT code, 8 runs (99 to 100 atoms): 40 to 48 s each on one H100.", "r²SCAN+rVV10 relaxation in our DFT code, 4 runs (99 to 100 atoms): 115 to 162 s each on 8 vCPUs (AMD EPYC, Intel Xeon).", "r²SCAN+rVV10 force constants in our DFT code, along moves proposed by the learned potential PET-MAD-S 1.6, 4 runs (99 to 100 atoms): 211 to 254 s each on 8 vCPUs (AMD EPYC)."]}